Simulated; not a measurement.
{"material": "amorphous Sb₄₂Se₃₅Te₂₃", "nominal_atomic_percent": {"Sb": 42.0, "Se": 35.0, "Te": 23.0}, "how_its_cells_were_made": "A learned potential (a NEP) cooled 6 melts of about 100 atoms (starting temperature 1200 K) at 0.7 to 2.1 K/ps, under 0.3 GPa, and another, PET-MAD, annealed them. VASP, in r²SCAN+rVV10 without spin, then relaxed each glass's atoms and volume at 0 K. The melts were cooled under a load, which was chosen to bring six trial glasses near their measured densities. So fast a quench leaves more disorder than a real glass has, and the composition may really crystallise or unmix.", "cell": "Number 1 of 6. One cell's values scatter about the glass's.", "atoms_in_the_cell": {"Sb": 42, "Se": 35, "Te": 23}, "structure": {"method": "A learned potential's quench, last relaxed in r²SCAN+rVV10 by our DFT code.", "cubic_cell_side_angstrom": 14.853, "positions_angstrom": {"Sb": [[8.57, 4.53, 14.72], [11.71, 14.07, 7.32], [1.38, 9.75, 5.92], [9.56, 1.1, 12.7], [5.7, 2.39, 12.24], [3.86, 11.79, 3.13], [5.32, 10.3, 6.73], [12.65, 7.7, 2.7], [3.2, 12.48, 14.1], [3.67, 7.15, 11.47], [0.59, 0.2, 12.18], [9.63, 13.61, 0.83], [5.66, 5.02, 9.02], [12.33, 4.42, 6.59], [9.48, 11.33, 9.01], [3.8, 9.22, 4.46], [0.83, 2.77, 0.04], [1.35, 7.29, 0.82], [7.85, 7.32, 11.43], [6.65, 14.2, 9.6], [7.17, 6.41, 4.14], [13.35, 11.47, 4.07], [12.8, 12.06, 13.01], [2.69, 13.24, 7.06], [1.26, 14.17, 2.05], [12.36, 3.83, 12.75], [9.73, 9.32, 5.79], [0.99, 6.92, 6.34], [14.76, 4.75, 9.54], [4.29, 4.64, 1.7], [9.09, 2.11, 8.3], [9.46, 8.39, 0.34], [14.37, 11.93, 9.15], [5.93, 0.95, 5.12], [3.8, 4.05, 5.61], [9.57, 3.34, 4.27], [5.52, 9.35, 14.53], [2.93, 1.69, 8.7], [12.44, 0.07, 2.35], [12.04, 8.08, 8.96], [5.41, 0.09, 0.93], [12.92, 7.9, 13.05]], "Se": [[7.52, 8.99, 4.39], [8.46, 0.82, 6.12], [2.66, 10.65, 1.05], [11.87, 9.39, 0.14], [12.97, 13.41, 10.75], [14.19, 0.58, 14.46], [2.77, 5.35, 14.5], [5.97, 3.46, 4.26], [11.09, 10.12, 3.54], [3.34, 4.89, 10.15], [5.59, 6.89, 2.0], [14.31, 13.88, 7.39], [1.16, 12.52, 12.5], [6.21, 11.44, 1.15], [12.17, 3.28, 4.24], [8.86, 11.66, 6.46], [6.99, 11.67, 9.89], [14.72, 1.03, 3.35], [9.21, 14.79, 9.84], [6.24, 14.68, 12.17], [10.06, 6.38, 13.51], [9.23, 8.74, 8.9], [6.26, 2.4, 14.8], [12.43, 9.85, 11.36], [13.5, 12.61, 1.69], [0.03, 3.74, 7.18], [3.27, 14.12, 9.54], [0.12, 3.73, 12.54], [11.89, 1.53, 11.68], [2.47, 0.93, 6.3], [1.55, 12.61, 4.18], [5.48, 2.45, 8.33], [5.15, 12.87, 6.19], [14.69, 9.31, 2.92], [11.67, 1.75, 7.86]], "Te": [[3.53, 1.08, 2.78], [13.88, 5.73, 0.92], [5.67, 8.29, 9.81], [13.09, 7.08, 5.59], [10.08, 12.85, 13.01], [8.33, 3.61, 11.7], [2.14, 5.03, 3.56], [12.53, 10.47, 7.53], [0.28, 7.57, 9.04], [7.42, 0.03, 2.89], [9.53, 5.72, 2.53], [11.11, 13.7, 4.55], [2.95, 10.2, 8.33], [10.41, 2.49, 0.39], [5.78, 6.2, 13.08], [9.23, 5.15, 6.42], [8.74, 11.21, 1.92], [11.98, 5.01, 10.08], [4.83, 6.45, 6.68], [8.02, 9.71, 13.03], [4.35, 10.67, 12.3], [0.68, 8.83, 13.38], [2.88, 1.29, 13.54]]}}, "density": {"method": "The volume that VASP's r²SCAN+rVV10 gave after the learned potential's quench.", "known_error": "It was about 4% under the measured density in 32 chalcogenide glasses and films.", "g_per_cm3": 5.48}, "thermal_conductivity": {"method": "Calculated by the harmonic theory of Allen and Feldman, in r²SCAN+rVV10 without spin, by our plane-wave PAW DFT code. That relaxed the cell's atoms again at its volume, to 0.003 eV/Å, and found its force constants by perturbation theory, at 300 eV and Γ. They were interpolated to 4×4×4 wavevectors, with the long-ranged forces of the Born charges. A mode's diffusivity sums its couplings to the others by the heat flux, and we gave that sum's delta function a Gaussian's standard deviation of 0.29 meV, which is four spacings of the lower half of the modes. The modes have Bose–Einstein statistics, and the structure is frozen at every temperature. Anharmonicity, the long free paths of sound waves, any electrons' heat and a film's interfaces are left out.", "known_error": "It usually reads low, and it failed its check on changes. For about 35 chalcogenide glasses and films at room temperature, it gave a median of about 0.75 of the measured value, and 0.6 to 1.15 for eight in ten. Most bulk selenides read about 0.7, as did Ge₂Sb₂Te₅, the best-measured film, while one laboratory's films and two Te-rich glasses mostly read high. It followed the changes among bulk Ge–Ga–Se glasses, but among like tellurides it did worse than assuming none. Other temperatures are unchecked, and many such glasses soften or crystallise below 600 K.", "at_300_k_w_per_m_k": 0.164, "along_x_y_and_z_at_300_k_w_per_m_k": [0.166, 0.164, 0.162], "by_temperature_w_per_m_k": {"100 K": 0.149, "150 K": 0.158, "200 K": 0.161, "250 K": 0.163, "300 K": 0.164, "400 K": 0.165, "500 K": 0.165, "600 K": 0.165}}, "dielectric_response": {"method": "Perturbation theory in r²SCAN+rVV10 by our DFT code, on one shifted k-point, with the ions' part from the harmonic modes at Γ. One soft mode can dominate that part in a cell.", "known_error": "These weren't checked against measurements, and defect levels in a quenched cell's gap can inflate them. In 99 chalcogenide cells the electronic constant was a median 6% above that of a method in VASP, and the static one 9%. In this cell, the program warned that the k-points may be too few for this response.", "electronic_dielectric_constant": 14.7, "static_dielectric_constant": 35.7, "mean_born_charges_e": {"Sb": 2.93, "Se": -2.34, "Te": -1.79}}, "notes_on_the_results": {"remarks": ["1 of the 6 melts showed Bragg peaks at first, and ended amorphous only when cooled again, faster."]}, "run_times": ["r²SCAN+rVV10 relaxation, perturbation theory with a field and Allen–Feldman sums in our DFT code (100 atoms): 3,016 s on 16 vCPUs (AMD EPYC)."]}